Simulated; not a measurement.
{"formula": "LaRuZn", "space_group": "P-62m", "property": "Bader charges", "method": {"name": "r²SCAN, with Bader's analysis of the density", "program": "our DFT code", "known_error": "In our tests on over 100 crystals, our DFT code's and VASP's mean charges of an element differed by 0.01 e in the median, and by about 0.3 e at most, in perchlorates, where our DFT code's match a calculation with all the electrons."}, "notes": ["Sites are numbered by element in the order of the structure's list, and are given only where an element's atoms differ by 0.05 e or more.", "A Bader charge is not an oxidation state: in a salt it's usually smaller, and in an alloy it also counts how the atoms share the space.", "Our own script averages the atoms' charges, and gives any maximum of the density on a bond between two like atoms of a non-metal or metalloid to those atoms.", "Electrons between the atoms, as in an electride, count as an atom's unless the density has a maximum there."], "values": {"mean_charges_e": {"La": 1.24, "Ru": -1.15, "Zn": -0.09}, "charges_of_unlike_sites_e": {"Ru1": -1.07, "Ru2": -1.2}, "mean_basin_volumes_Å3": {"La": 21.1, "Ru": 23.0, "Zn": 16.0}}, "structure": {"cell": {"a": 7.013, "c": 4.227}, "sites": [["La", "3f", 0.4174, 0, 0], ["Ru", "1a", 0, 0, 0], ["Ru", "2d", "1/3", "2/3", 0.5], ["Zn", "3g", 0.7704, 0, 0.5]], "relaxed_in": "r²SCAN", "starting_structure": "a calculated one from the Alexandria database"}, "ground_state": {"method": "r²SCAN", "program": "our DFT code", "energy_above_hull_meV_per_atom": 92, "magnetic_order": "none"}, "run_times": {"this_property": ["Our DFT code, r²SCAN single point with Bader charges (9 atoms, 588 k-points): 69 s on 4 vCPUs (Intel Xeon)."]}}